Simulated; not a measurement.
{"material": "amorphous Si₃₈Se₆₂", "family": "infrared chalcogenide glasses", "design": {"base": "Se", "second": "Si", "second_percent": 38, "third": null, "third_percent": 0, "fourth": null, "fourth_percent": 0}, "nominal_atomic_percent": {"Se": 62.0, "Si": 38.0}, "method": "One cell of this glass, which learned potentials quenched from the melt and DFT then relaxed. One cell's values scatter about the glass's. The melts were cooled under a load, which was chosen to bring six trial glasses near their measured densities. So fast a quench leaves more disorder than a real glass has, and the composition may really crystallise or unmix. VASP then calculated the cells in r²SCAN+rVV10 at one k-point, without spin. A cell counts as relaxed if no force is over 0.15 eV/Å. A learned potential proposes how the ions follow a strain or a field, and directions in which it slides are pinned. That can leave one cell's modulus a fifth too high. The moduli are Voigt's averages, an upper bound. Neighbours are counted within 0.4 Å of the sum of their covalent radii but not across four-membered rings, and their means are over the atoms. The mean bond length averages each kind of bond's median. The formation energy is from the elements' crystals and molecules, whose runs had their own cutoff and k-meshes, with no correction. The electrons' responses are plain r²SCAN's. The spectrum is of independent electrons on a finer mesh, with the empty bands raised by HSE06's shift. Tauc's line is fitted where α is 100,000 to 400,000 per cm. The index is at 1550 nm, from that spectrum alone. The index leaves out the defects' absorption, below the Tauc gap or under 0.25 eV in r²SCAN. A nearly gapless cell's index can be a fifth from the others'.", "check_against_measurements": {"summary": "Against measurements on chalcogenide films and glasses, this method's mean error, and its root-mean-square error in a change, were: density 3% low and 4% (32 cases, and 1 with no value); Young's modulus 14% low and 20% (32 cases); index 7% high and 11% (18 cases); dielectric constant κ 4% high and 24% (8 cases, and 2 with no value); Tauc gap 22% low and 29% (27 cases). Over amorphous materials of all sorts, they were 1% high and 2% for 50 bond lengths, and 1% high and 13% for 53 coordination numbers. Between like materials the Tauc gap did no better than predicting no change. There were too few cases to judge dielectric constant κ. No formation energy or thermal conductivity was compared.", "properties": {"density": {"bar": "met", "least_change_taken_as_resolved": "10%"}, "Young's modulus": {"bar": "missed, with an error in a change of 20%, against a bar of 13% and 44% for predicting no change", "least_change_taken_as_resolved": "22%"}, "refractive index": {"bar": "missed, with an error in a change of 11%, against a bar of 3.5% and 22% for predicting no change", "least_change_taken_as_resolved": "13%"}, "mean bond length": {"bar": "missed, with an error in a change of 2.7% among films, against a bar of 2% and 22% for predicting no change", "least_change_taken_as_resolved": "4%"}, "mean coordination number": {"bar": "missed, with an error in a change of 13% (15% among films), against a bar of 10% and 69% for predicting no change", "least_change_taken_as_resolved": "17%"}}, "failed": {"Tauc gap, between like materials": "an error in a change of 29%, against a bar of 9% and 24% for predicting no change"}}, "atoms_in_the_cell": {"Se": 62, "Si": 38}, "density_g_per_cm3": 3.27, "youngs_modulus_gpa": 14.382, "mean_coordination": 2.76, "mean_bond_length_angstrom": 2.297, "formation_energy_ev_per_atom": -0.361, "bulk_modulus_gpa": 14.17, "shear_modulus_gpa": 5.403, "failures": [], "structure_from_the_learned_potential": {"cubic_cell_side_angstrom": 14.399, "positions_angstrom": {"Se": [[14.023, 2.586, 1.03], [9.553, 8.205, 4.447], [11.613, 13.347, 2.051], [9.062, 0.348, 7.818], [6.313, 12.601, 0.363], [2.016, 0.377, 12.967], [2.76, 6.74, 8.074], [3.094, 10.184, 0.184], [8.433, 5.736, 1.911], [13.723, 1.706, 5.121], [9.349, 8.712, 0.293], [3.63, 3.239, 14.133], [6.005, 12.091, 5.3], [5.966, 6.86, 9.868], [4.272, 4.91, 4.129], [2.356, 1.728, 3.017], [11.26, 2.624, 12.928], [10.84, 7.015, 7.661], [11.448, 5.103, 4.606], [5.427, 0.669, 7.802], [7.3, 2.288, 12.779], [4.031, 2.344, 10.528], [0.81, 5.127, 3.718], [10.454, 2.653, 2.271], [8.722, 0.188, 4.301], [9.439, 13.746, 13.418], [11.808, 5.696, 0.787], [9.644, 12.028, 10.103], [3.079, 9.302, 10.843], [7.152, 3.064, 5.543], [0.48, 0.062, 8.119], [9.695, 11.607, 6.214], [3.401, 6.582, 0.986], [6.013, 1.744, 2.221], [8.857, 5.668, 12.49], [6.497, 10.21, 11.75], [2.55, 2.973, 6.553], [6.365, 13.784, 11.024], [11.303, 7.984, 11.627], [0.539, 3.485, 11.692], [3.383, 5.793, 11.74], [3.372, 12.777, 9.666], [8.697, 8.884, 9.339], [5.673, 9.535, 2.412], [12.369, 5.245, 10.639], [12.75, 9.647, 1.697], [2.826, 13.751, 5.681], [14.163, 5.071, 7.578], [0.388, 12.584, 0.78], [14.017, 8.438, 9.25], [1.801, 10.686, 7.369], [2.426, 8.457, 3.761], [8.75, 11.197, 2.842], [11.809, 0.216, 10.482], [13.285, 8.493, 5.185], [5.42, 10.02, 8.005], [13.923, 10.733, 11.937], [11.028, 3.268, 7.822], [0.293, 7.184, 12.879], [7.411, 3.535, 9.105], [13.992, 12.025, 4.517], [3.621, 12.976, 2.509]], "Si": [[4.038, 0.981, 13.855], [8.206, 12.418, 4.688], [9.625, 3.18, 9.647], [3.756, 7.238, 10.054], [8.221, 0.432, 11.805], [6.671, 1.19, 4.33], [1.151, 5.685, 11.347], [10.312, 9.643, 12.784], [2.117, 12.887, 7.809], [11.344, 7.277, 5.446], [10.256, 10.386, 4.366], [5.3, 14.226, 5.715], [11.89, 3.249, 0.614], [9.66, 0.918, 9.992], [2.703, 6.284, 3.148], [10.436, 4.908, 2.609], [3.623, 8.685, 1.809], [9.613, 6.483, 0.08], [4.714, 11.304, 1.346], [13.831, 13.429, 2.653], [2.411, 3.636, 4.358], [8.712, 10.253, 11.172], [5.019, 14.278, 1.268], [6.502, 9.046, 9.778], [12.574, 10.283, 3.884], [2.519, 2.518, 12.249], [7.368, 1.882, 7.532], [10.479, 4.321, 11.538], [12.662, 11.75, 0.759], [13.508, 8.536, 11.47], [3.455, 10.57, 8.992], [10.836, 12.998, 11.782], [1.267, 1.14, 6.261], [5.419, 1.225, 11.986], [11.962, 11.34, 12.968], [12.044, 5.202, 8.367], [0.742, 6.467, 9.124], [0.088, 1.3, 2.987]]}}, "structure_relaxed_by_dft": {"cubic_cell_side_angstrom": 14.467, "positions_angstrom": {"Se": [[13.897, 2.507, 1.148], [9.518, 8.245, 4.729], [11.566, 13.21, 2.018], [9.072, 0.501, 7.732], [6.245, 12.4, 0.197], [2.074, 0.52, 13.285], [2.921, 6.666, 8.427], [3.004, 10.075, 0.639], [8.496, 6.018, 1.912], [13.347, 1.499, 5.095], [9.356, 8.818, 0.101], [3.918, 3.261, 14.374], [6.43, 12.588, 5.707], [6.057, 6.997, 10.226], [4.15, 4.5, 4.475], [2.127, 1.562, 3.076], [11.371, 2.609, 12.98], [11.087, 7.031, 7.748], [11.347, 5.072, 4.66], [5.475, 1.459, 7.388], [7.313, 2.41, 12.623], [3.896, 2.506, 10.676], [0.763, 5.017, 3.811], [10.282, 2.771, 2.233], [9.28, 0.162, 4.231], [9.288, 13.826, 13.306], [11.85, 5.735, 0.827], [9.796, 12.136, 9.947], [3.165, 9.532, 10.902], [7.852, 3.209, 5.179], [0.095, 14.245, 8.274], [10.145, 11.7, 6.206], [3.613, 6.465, 1.381], [6.593, 1.533, 1.991], [8.972, 5.65, 12.55], [6.526, 10.519, 11.487], [2.034, 2.642, 6.695], [6.268, 14.038, 10.801], [11.303, 8.149, 11.441], [0.607, 3.71, 12.212], [3.404, 6.095, 12.177], [3.39, 12.854, 9.267], [8.702, 8.99, 9.153], [5.725, 9.572, 2.723], [12.483, 5.303, 10.809], [12.746, 9.568, 1.492], [2.119, 13.636, 5.547], [14.426, 5.07, 7.861], [0.282, 12.616, 0.658], [14.212, 8.473, 9.369], [1.698, 10.524, 7.353], [2.615, 8.217, 4.199], [8.73, 11.199, 2.994], [11.764, 0.348, 10.493], [13.328, 8.369, 4.967], [5.301, 9.819, 7.842], [13.875, 10.902, 11.88], [11.363, 3.242, 7.97], [0.158, 7.409, 13.065], [7.76, 4.007, 8.793], [14.05, 11.81, 4.347], [3.952, 13.094, 2.667]], "Si": [[4.218, 0.994, 13.984], [8.502, 12.599, 4.841], [9.74, 3.282, 9.613], [3.848, 7.39, 10.373], [8.146, 0.511, 11.663], [7.225, 1.179, 4.238], [1.198, 5.874, 11.686], [10.282, 9.755, 12.637], [1.783, 12.797, 7.639], [11.387, 7.246, 5.474], [10.315, 10.372, 4.382], [5.377, 0.232, 5.342], [11.81, 3.271, 0.638], [9.622, 1.005, 9.899], [2.775, 6.057, 3.477], [10.415, 5.017, 2.616], [3.724, 8.587, 2.211], [9.703, 6.579, 0.031], [4.76, 11.272, 1.525], [13.789, 13.341, 2.602], [2.182, 3.365, 4.543], [8.743, 10.397, 10.961], [5.309, 14.259, 1.246], [6.508, 9.141, 9.662], [12.562, 10.159, 3.7], [2.604, 2.661, 12.575], [7.558, 2.237, 7.275], [10.587, 4.308, 11.596], [12.648, 11.718, 0.642], [13.526, 8.675, 11.516], [3.42, 10.597, 8.875], [10.791, 13.148, 11.735], [0.736, 0.797, 6.33], [5.388, 1.323, 11.969], [11.908, 11.464, 12.913], [12.269, 5.229, 8.522], [0.866, 6.5, 9.391], [14.335, 1.152, 3.059]]}}, "run_times": ["melt and quench on a learned NEP in LAMMPS, and an anneal on PET-MAD-S 1.6, 6 runs (100 atoms): 1,225 to 1,322 s each on 4 vCPUs (AMD EPYC).", "r²SCAN+rVV10 relaxation in VASP, 6 runs (100 atoms): 233 to 1,842 s each on 16 vCPUs (AMD EPYC, Intel Xeon).", "r²SCAN response to a field in VASP, 4 runs (100 atoms): 773 to 1,692 s each on 16 vCPUs (AMD EPYC, Intel Xeon).", "r²SCAN+rVV10 force constants in VASP, 4 runs (100 atoms): 487 to 758 s each on 16 vCPUs (AMD EPYC).", "r²SCAN+rVV10 elastic constants in VASP, 6 runs (100 atoms): 704 to 1,071 s each on 16 vCPUs (AMD EPYC, Intel Xeon).", "HSE06 levels in VASP, 4 runs (100 atoms): 119 to 158 s each on 16 vCPUs (AMD EPYC, Intel Xeon).", "r²SCAN optical spectrum in VASP, 4 runs (100 atoms): 361 to 708 s each on 16 vCPUs (AMD EPYC)."]}